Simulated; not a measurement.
{"formula": "RbAgSnBr4", "space_group": "P2_1/m", "property": "electric field gradients and quadrupole couplings", "method": {"name": "r²SCAN+rVV10", "program": "dft", "known_error": "In our tests on 74 crystals, 83 quadrupole couplings of various elements lay typically 10% from the measured ones, and within 25% four times in five, though small ones can be far off."}, "notes": ["The gradients are for atoms at rest. Vzz is the tensor's principal value of largest size. A coupling is the size of eQVzz/h, for the isotope's tabulated quadrupole moment Q (Stone, IAEA, INDC(NDS)-0833, 2021). A site's number counts its element's sites in the structure's order.", "Spin–orbit coupling is left out, which can move the gradients at and beside Sn. In our tests it moved some heavy elements' by next to nothing, and Bi's in Bi₂Se₃ by over half.", "The remaining notes are on the crystal's structure and ground state.", "r²SCAN+rVV10 puts Cu's and Ag's filled d levels too high, so such a compound's gap is typically 1 to 2 eV too narrow, and can close."], "caution": "The crystal's structure or ground state is in some doubt; see the notes after the results.", "structure": {"cell": {"a": 7.017, "b": 7.141, "c": 9.475, "beta": 108.8}, "sites": [["Rb", "2e", 0.2111, 0.25, 0.0568], ["Ag", "2e", 0.7408, 0.25, 0.6635], ["Sn", "2e", 0.2507, 0.25, 0.6088], ["Br", "2e", 0.5391, 0.25, 0.3847], ["Br", "2e", 0.5771, 0.25, 0.8813], ["Br", "4f", 0.0481, 0.5081, 0.7303]], "relaxed_in": "r²SCAN+rVV10", "starting_structure": "a calculated one from the Alexandria database"}, "values": {"sites": {"Rb": {"Vzz_1e21_V_per_m2": -3.86, "asymmetry": 0.12, "isotope": "87Rb", "quadrupole_coupling_size_MHz": 12.5, "highest_NQR_line_MHz": 6.25}, "Ag": {"Vzz_1e21_V_per_m2": -5.57, "asymmetry": 0.48}, "Sn": {"Vzz_1e21_V_per_m2": -9.82, "asymmetry": 0.2}, "Br1": {"Vzz_1e21_V_per_m2": 16.5, "asymmetry": 0.31, "Vzz_axis": "towards a neighbouring Ag", "isotope": "79Br", "quadrupole_coupling_size_MHz": 123, "highest_NQR_line_MHz": 62.5}, "Br2": {"Vzz_1e21_V_per_m2": -17.2, "asymmetry": 0.73, "Vzz_axis": "along b", "isotope": "79Br", "quadrupole_coupling_size_MHz": 129, "highest_NQR_line_MHz": 69.7}, "Br3": {"Vzz_1e21_V_per_m2": 15.6, "asymmetry": 0.55, "Vzz_axis": "towards a neighbouring Sn", "isotope": "79Br", "quadrupole_coupling_size_MHz": 117, "highest_NQR_line_MHz": 61.2}}}, "ground_state": {"method": "r²SCAN+rVV10", "program": "dft", "energy_above_hull_meV_per_atom": 79, "magnetic_order": "none"}, "notes_on_the_results": {"notes": ["By Löwdin's projections, Br1's p orbital along the axis of Vzz holds 1.79 electrons, and the two across it 1.90 each on average; Br2's p orbital along the axis of Vzz holds 1.94 electrons, and the two across it 1.78 each on average; Br3's p orbital along the axis of Vzz holds 1.70 electrons, and the two across it 1.89 each on average. These counts move charge from anions to cations, so they compare only between sites with like neighbours, and to about 0.03 electron. In our tests an imbalance of under 0.2 electron followed the gradient poorly.", "The remaining notes are on the crystal's structure and ground state.", "The crystal's relaxation moved far from the starting structure.", "Started from a learned potential's guess instead, DFT relaxes the crystal into another form, with space group P2_1/m and 32.04 Å³ per atom, which is 22 meV per atom lower, and which the energy above the hull doesn't count."]}, "run_times": {"this_property": ["r²SCAN+rVV10 single point with electric field gradients (14 atoms, 90 k-points): 16 s on 16 vCPUs (Intel Xeon).", "r²SCAN+rVV10 single point (14 atoms, 90 k-points): 19 s on 16 vCPUs (Intel Xeon).", "Together these used 9.3 vCPU-minutes."]}}